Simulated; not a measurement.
{"formula": "Nb5Cr4Fe", "space_group": "P4/mmm", "property": "electric field gradients and quadrupole couplings", "method": {"name": "r²SCAN", "program": "dft", "known_error": "In our tests on 74 crystals, none a known magnet or with a U, 83 quadrupole couplings lay typically 10% from the measured ones, but small ones can be far off, and in four salts with nearly degenerate d orbitals Fe's Mössbauer splittings were mostly 1.6 to 3 times too large."}, "notes": ["The gradients are for atoms at rest. Vzz is the tensor's principal value of largest size. A coupling is the size of eQVzz/h, for the isotope's tabulated quadrupole moment Q (Stone, IAEA, INDC(NDS)-0833, 2021). A site's number counts its element's sites in the structure's order.", "The gradients are those of the magnetic state, whose order, uneven filling of the orbitals or slight distortion can give a site a gradient or an asymmetry that the structure's symmetry forbids. Where it makes a site's atoms differ, the largest is given. An NQR line leaves out the hyperfine field of that order, which would split it.", "The remaining notes are on the crystal's structure and ground state.", "r²SCAN puts the magnetic metals Cr, Fe and Co too low in energy beside many of their compounds, so one that has been made can seem unstable, most of all where that element is among its competing phases.", "r²SCAN can give a metal moments that are too large, or that the real one lacks, and can choose the wrong order."], "caution": "Some of these results are doubtful; see the notes after them.", "structure": {"cell": {"a": 3.094, "c": 15.48}, "sites": [["Nb", "1a", 0, 0, 0], ["Nb", "2g", 0, 0, 0.2022], ["Nb", "2g", 0, 0, 0.4013], ["Cr", "2h", 0.5, 0.5, 0.1003], ["Cr", "2h", 0.5, 0.5, 0.3014], ["Fe", "1d", 0.5, 0.5, 0.5]], "relaxed_in": "r²SCAN", "starting_structure": "a guess, made by putting other elements into a known structure and scaling its cell"}, "values": {"sites": {"Nb1": {"Vzz_1e21_V_per_m2": -0.87, "asymmetry": 0.0, "Vzz_axis": "along c", "isotope": "93Nb", "quadrupole_coupling_size_MHz": 6.71, "highest_NQR_line_MHz": 1.12}, "Nb2": {"Vzz_1e21_V_per_m2": -0.72, "asymmetry": 0.0, "Vzz_axis": "along c", "isotope": "93Nb", "quadrupole_coupling_size_MHz": 5.58, "highest_NQR_line_MHz": 0.93}, "Nb3": {"Vzz_1e21_V_per_m2": 0.55, "asymmetry": 0.0, "Vzz_axis": "along c", "isotope": "93Nb", "quadrupole_coupling_size_MHz": 4.29, "highest_NQR_line_MHz": 0.715}, "Cr1": {"Vzz_1e21_V_per_m2": 0.25, "asymmetry": 0.0, "isotope": "53Cr", "quadrupole_coupling_size_MHz": 0.912, "highest_NQR_line_MHz": 0.456}, "Cr2": {"Vzz_1e21_V_per_m2": 0.84, "asymmetry": 0.0, "isotope": "53Cr", "quadrupole_coupling_size_MHz": 3.06, "highest_NQR_line_MHz": 1.53}, "Fe": {"Vzz_1e21_V_per_m2": -2.03, "asymmetry": 0.0}}}, "ground_state": {"method": "r²SCAN", "program": "dft", "energy_above_hull_meV_per_atom": 144, "magnetic_order": "ferrimagnetic"}, "notes_on_the_results": {"notes": ["At Nb1, a coarser mesh of k-points changes the gradient by 16%.", "At Nb2, a coarser mesh of k-points changes the gradient by 14%.", "By Löwdin's projections, Nb1's d orbitals hold 4.34 electrons, and dxy + dx²−y² − (dxz + dyz)/2 − dz² is +0.01, with z along the axis of Vzz; Nb2's d orbitals hold 4.33 electrons, and dxy + dx²−y² − (dxz + dyz)/2 − dz² is +0.02, with z along the axis of Vzz; Nb3's d orbitals hold 4.35 electrons, and dxy + dx²−y² − (dxz + dyz)/2 − dz² is −0.02, with z along the axis of Vzz. These counts move charge from anions to cations, so they compare only between sites with like neighbours, and to about 0.03 electron. A positive imbalance makes Vzz more positive, but uneven p orbitals, which aren't counted, often outweigh it.", "At Cr1, Cr2 and Fe, a coarser mesh of k-points may change the gradient by up to a quarter, or by 0.04 × 10²¹ V/m² where it is small."]}, "run_times": {"this_property": ["r²SCAN single point with electric field gradients, 2 runs (10 atoms, spin-polarised): 62 s (1,350 k-points) and 83 s (2,704 k-points) on 16 vCPUs (AMD EPYC).", "r²SCAN single point (10 atoms, 576 k-points, spin-polarised): 1.8 min on 4 vCPUs (AMD EPYC).", "Together these used 46 vCPU-minutes."]}}